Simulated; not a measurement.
{"formula": "Sr3In2P4", "space_group": "Pnnm", "property": "lattice thermal conductivity", "of": {"temperature_K": 300}, "method": {"name": "the phonons' Boltzmann equation with three-phonon, four-phonon and isotope scattering, and wave-like tunnelling between branches, on forces from r²SCAN+rVV10", "program": "The DFT code, phono3py 4.13 and FourPhonon 1.3, with our own scripts for the force constants", "known_error": "In our test of r²SCAN near 300 K on 44 crystals that are bonded in three dimensions, it lay typically 13% above single crystals' measured values and 50% above polycrystals', and one in ten was off by a factor of 2."}, "notes": ["The crystal is taken as perfectly ordered, and any mixing of its elements on one kind of site, as in a solid solution, would usually lower the conductivity, and greatly if their masses differ widely.", "The conductivity is a mean over directions, for the perfect lattice as it is at 0 K, whether or not that survives to this temperature.", "The force constants were fitted to the forces in 78 randomly displaced supercells, with Born charges found by perturbation theory with r²SCAN.", "The strongest bonds set the cubic forces' share, which says little of a loosely held atom.", "The carriers' medians are weighted by the heat that each mode carries, and that of the free path needn't be the product of the other two. These medians follow whichever modes still carry the heat, so more scattering can raise them.", "The carriers' speed along a direction is only its part that way, and the figures that name no direction are of the mean.", "Branches are counted from the lowest at each wavevector.", "The phonons' mesh has 405 wavevectors, and a listed mode's share of the heat is that of all its equivalent wavevectors together. The modes nearest Γ also stand for the longer waves that the mesh misses, so their shares, and those of the lowest frequencies, depend on the mesh.", "Tunnelling between branches is in the conductivity, and is left out of the shares of the heat and of the medians.", "The grains' walls are taken to scatter every phonon. The values by axis within one grain have the bulk crystal's tunnelling.", "An element's sites are numbered in the order in which the structure lists them.", "Wavevectors q are in the reciprocal axes of the conventional cell."], "caution": "The crystal's structure or ground state is in some doubt; see the notes after the results.", "values": {"conductivity_W_per_m_K": 3.0, "conductivity_by_axis_W_per_m_K": {"a": 2.1, "b": 2.2, "c": 4.8}, "isotopically_pure_conductivity_W_per_m_K": 3.0, "conductivity_in_100_nm_grains_W_per_m_K": 2.0, "conductivity_by_axis_within_one_100_nm_grain_W_per_m_K": {"a": 1.4, "b": 1.4, "c": 3.1}, "frequency_below_which_heat_is_carried_in_100_nm_grains_cm-1": {"50%": 58, "90%": 131}, "percent_of_heat_by_the_lowest_three_branches_in_100_nm_grains": 40, "lattice_thermal_diffusivity_mm2_per_s": 2.1, "isochoric_heat_capacity_MJ_per_m3_K": 1.46, "heat_carriers": {"median_free_path_nm": 43, "median_speed_km_per_s": 2.4, "median_lifetime_ps": 14, "percent_of_heat_capacity_that_carries_half_the_heat": 0.7}, "heat_carriers_along_the_best_direction": {"median_speed_km_per_s": 2.1, "median_lifetime_ps": 13, "percent_of_heat_capacity_that_carries_half_the_heat": 0.59}, "heat_carriers_along_the_worst_direction": {"median_speed_km_per_s": 1.6, "median_lifetime_ps": 17, "percent_of_heat_capacity_that_carries_half_the_heat": 0.32}, "frequency_below_which_heat_is_carried_cm-1": {"50%": 44, "90%": 111}, "percent_of_heat_by_frequency_cm-1": {"0 to 20": 13, "20 to 40": 32, "40 to 60": 23, "60 to 80": 12, "80 to 100": 8, "100 to 120": 4, "120 to 140": 3, "140 to 160": 2, "over 160": 3}, "percent_of_heat_by_branch": {"1": 18, "2": 20, "3": 16, "4": 10, "5": 8, "6": 2, "7 to 54": 27}, "modes_that_carry_the_most_heat": [{"branch": 3, "at": "q = (0, 0, 1/15)", "equivalent_wavevectors": 2, "frequency_cm-1": 26, "speed_km_per_s": 5.0, "lifetime_ps": 77, "percent_of_heat": 4.4}, {"branch": 3, "at": "q = (1/9, 0, 1/15)", "equivalent_wavevectors": 4, "frequency_cm-1": 35, "speed_km_per_s": 4.7, "lifetime_ps": 37, "percent_of_heat": 3.6}, {"branch": 1, "at": "q = (0, 0, 1/15)", "equivalent_wavevectors": 2, "frequency_cm-1": 15, "speed_km_per_s": 3.0, "lifetime_ps": 140, "percent_of_heat": 2.9}, {"branch": 2, "at": "q = (1/9, 0, 0)", "equivalent_wavevectors": 2, "frequency_cm-1": 16, "speed_km_per_s": 2.9, "lifetime_ps": 130, "percent_of_heat": 2.8}, {"branch": 5, "at": "q = (1/9, 1/3, 1/15)", "equivalent_wavevectors": 8, "frequency_cm-1": 49, "speed_km_per_s": 4.3, "lifetime_ps": 14, "percent_of_heat": 2.4}, {"branch": 4, "at": "q = (1/9, 1/3, 0)", "equivalent_wavevectors": 4, "frequency_cm-1": 39, "speed_km_per_s": 3.9, "lifetime_ps": 28, "percent_of_heat": 2.2}, {"branch": 2, "at": "q = (0, 1/3, 1/15)", "equivalent_wavevectors": 4, "frequency_cm-1": 24, "speed_km_per_s": 2.6, "lifetime_ps": 61, "percent_of_heat": 2.2}, {"branch": 2, "at": "q = (1/9, 1/3, 1/15)", "equivalent_wavevectors": 8, "frequency_cm-1": 28, "speed_km_per_s": 2.5, "lifetime_ps": 39, "percent_of_heat": 2.1}], "heat_capacity_weighted_anharmonic_linewidth_percent_of_frequency": 1.6, "cubic_forces_at_classical_thermal_displacements_percent_of_harmonic": 19, "four_phonon_percent_of_heat_carrying_phonons_scattering": 10, "tunnelling_percent_of_conductivity": 4}, "structure": {"cell": {"a": 6.849, "b": 16.289, "c": 4.297}, "sites": [["Sr", "2a", 0, 0, 0], ["Sr", "4g", 0.2883, 0.1985, 0], ["In", "4g", 0.1341, 0.4146, 0], ["P", "4g", 0.2388, 0.5676, 0], ["P", "4g", 0.2453, 0.8339, 0]], "relaxed_in": "r²SCAN+rVV10", "starting_structure": "a calculated one from the Materials Project"}, "ground_state": {"method": "r²SCAN+rVV10", "program": "dft", "energy_above_hull_meV_per_atom": 0, "magnetic_order": "none"}, "notes_on_the_results": {"notes": ["The conductivity would be 11% higher without four-phonon scattering, and 1% lower in the relaxation-time approximation.", "Our own correction for the longest sound waves, which phono3py's mesh samples poorly, gives 13% of the conductivity.", "Tunnelling isn't calculated again for the mean values without four-phonon scattering, with one isotope of each element and in grains, but is held at 0.13 W/(m K).", "By the fitted force constants, the lowest optical mode at Γ is 40 cm⁻¹, moving the atoms mostly along a, with 53% of its kinetic energy on In, 25% on Sr (22% on Sr1) and 22% on P (13% on P1); and the lowest mode of the waves that double the cell, at q = (0, 1/2, 0), is 24 cm⁻¹, moving the atoms mostly along a, with 41% of its kinetic energy on Sr (26% on Sr2 and 15% on Sr1), 39% on In and 20% on P (10% on P1). Under 40 cm⁻¹ the fit can be off by tens of cm⁻¹, and can hide a weak instability.", "A separate calculation of its harmonic spectrum, by frozen waves, found no imaginary mode at its own wavevectors.", "The remaining notes are on the crystal's structure and ground state.", "Learned potentials relaxed some other structures of this formula and put them higher, and DFT didn't calculate them, so one may still be lower.", "At its size, the gap in r²SCAN+rVV10 is typically 20 to 40% too narrow, by our tests, and can be under half the real one."]}, "run_times": {"this_property": ["Drawing of randomly displaced supercells: 2 s on 4 vCPUs (AMD EPYC).", "r²SCAN+rVV10 single point, 82 runs: from 10 s (54 atoms, 4 k-points) to 81 s (90 atoms, 12 k-points) on 16 vCPUs, summing to 27 min.", "r²SCAN DFPT permittivity and Born charges with their ground state (18 atoms, 48 k-points, 234-point k-mesh for the density and further k-points of its own for the field's response): 2.6 min on 16 vCPUs (AMD EPYC).", "phono3py and FourPhonon, phonon Boltzmann transport with three-phonon scattering and randomly sampled four-phonon processes, after a fit of force constants to given forces (18 atoms, 405 three-phonon q-points): 4.0 min on 16 vCPUs (AMD EPYC).", "Together these used 9.0 vCPU-hours."]}}